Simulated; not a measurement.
{"formula": "NiRhCuZn", "space_group": "F-43m", "property": "magnetic moments under pressure", "method": {"name": "r²SCAN, from cells of slightly less and more volume with the shape and atoms relaxed, at 0 K", "program": "dft", "known_error": "In our tests of r²SCAN on three strongly magnetic metals, the net moment's fall with pressure was within 12% of the measured one in two of them, but three times too small in YFe₂, and in 29 crystals whose d ln m/d ln V was 1 or more, another meta-GGA found no magnetic order in half, and typically differed by a factor of two in the rest."}, "notes": ["The remaining notes are on the crystal's structure and ground state.", "r²SCAN can give a metal moments that are too large, or that the real one lacks, and can choose the wrong order."], "values": {"log_moment_slope_with_log_volume": 1.3, "hydrostatic_bulk_modulus_GPa": 187}, "structure": {"cell": {"a": 5.808}, "sites": [["Ni", "4a", 0, 0, 0], ["Rh", "4b", 0.5, 0.5, 0.5], ["Cu", "4c", 0.25, 0.25, 0.25], ["Zn", "4d", 0.75, 0.75, 0.75]], "relaxed_in": "r²SCAN", "starting_structure": "a calculated one from the Alexandria database"}, "ground_state": {"method": "r²SCAN", "program": "dft", "energy_above_hull_meV_per_atom": 102, "magnetic_order": "ferromagnetic"}, "notes_on_the_results": {"notes": ["With 2% less and more volume (steps of 0.02 in ln V), and the shape and atoms relaxed, in the same magnetic order, the pressure changes by +3.93 and −3.55 GPa, which is a bulk modulus of 187 GPa.", "The integral of the spin density's size, which is 0.21 μB per atom, changes by −2.57% when squeezed and by +2.64% when stretched, so d ln m/d ln V is 1.30. The net moment changes by −0.011 and +0.011 μB per formula unit."]}, "run_times": {"this_property": ["r²SCAN relaxation in a fixed cell, 3 runs (4 atoms, 16×16×16 k-mesh, spin-polarised, 1 step): 5 to 13 s each on 16 vCPUs, summing to 28 s."]}}